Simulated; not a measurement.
{"property": "binding energies and charge levels of a defect pair", "host": "β-Si₃N₄", "formula": "Si3N4", "space_group": "P6_3/m", "defect": "Mg on a site of Si next to a vacancy of N", "symbol": "Mg_Si–v_N", "method": "The defects' values and the gaps are calculated by DFT, and not measured. The main ones are the hybrid HSE06's, with PBE0's and r²SCAN's beside them where those were obtained. The program is the DFT code (and for some runs version 0.2.0), a plane-wave PAW code, at 420 eV, with one mean-value k-point in each supercell. In every functional the cell is held at r²SCAN's lattice, and the host's sites and the distances between them are r²SCAN's. At each charge r²SCAN relaxed many starts in the small cell (sites, bonds made or broken, spins and random moves), and the best of those in the main cell. HSE06 then relaxed the best few at the charges that might be stable, with further starts where a carrier might settle on one atom. PBE0, whose gap is wider, relaxed HSE06's lowest states again. Charged cells have Kumagai and Oba's correction (Phys. Rev. B 89, 195205), by our own code, with the static permittivity. Band edges are the perfect crystal's in the same functional, a hybrid's from a coarse mesh plus r²SCAN's change to a fine one, and they aren't shifted to the measured gap. As a check of the size, r²SCAN's lowest structures were relaxed again in the large cell. There is no spin–orbit coupling, dispersion term or vibrational energy. Each run's spin is collinear and fixed. Open shells with no net spin were tried only on dangling bonds in a covalent crystal, or where some moments had turned over by themselves. Holes on separate anions were mostly tried only with parallel spins, so their net spin is undecided.", "known_error": "Against 60 measured levels of pairs, most of them in Si and none a deep one in an oxide, this method's HSE06 missed by 0.09 eV on average and by at most 0.42, so close levels or spins may be in the wrong order, and 14 of the 60 came out metastable or at or beyond a band's edge. Against 18 measured binding energies HSE06 missed by 0.21 eV on average and by at most 0.74, nearly always binding too strongly. Other functionals' values weren't checked against measurements. Levels in wide-gap oxides and nitrides are probably less sure, since they move with the share of exact exchange. The large cell moved about 95% of r²SCAN's levels and bindings by 0.09 eV or less, though it tends to move a layered host's further. Searching 61 defects again, with three times the random moves, found a lower state in HSE06 for 5 of them, by 0.2 to 0.5 eV, and at 7 of 183 stable charges.", "definitions": "The two parts are nearest neighbours of their kinds of site, and an interstitial lies beside its partner or on an atom beside it. A binding energy is the separate parts' energy less the pair's, so it's positive where they attract. At a fixed charge the parts share it in the cheapest way that their counted states allow, which may leave a hole (h⁺) or an electron (e⁻) to the crystal. At a given Fermi level each has its own stable charge, and electrons come and go at that level. A neutral defect is the lowest of its neutral state and its charged ones with their carriers given to the crystal, at the band's edge or self-trapped. Each charge has the lowest sites, shape and spin that were found for it, so a level may join states on unlike sites. Levels are thermodynamic. Stable charges, structures and unlabelled values are HSE06's. A level at or just beyond an edge is of a localised state, and may lie inside the real gap, above all where HSE06's is too narrow. Another functional's values are for the same charges, from its own valence band, and may lie outside its own gap. They're left out where no such state was obtained in it, or its lowest isn't counted. A state isn't counted if a carrier has over 30% of its weight spread on the far half of the atoms, so shallow, hydrogen-like levels are missing, and such a donor or acceptor shows as charged across the gap. Nor is one in which the host breaks down at an extreme charge, by joining its anions with more holes than the parts bring or by further atoms leaving their sites, though most that have a milder charge's shape do count, as do most pairs with v_O at +2. Such states weren't searched in full. A state's energy is its cell's less the perfect cell's, with its electrons exchanged at the valence band's top and no reservoir for its atoms. Its nearest atoms are in Å from its middle. An atom's moment is the spin in its share of the cell, which can be a neighbour's dangling bond's. A small v is a vacancy.", "notes_with_values_in_HSE06_unless_they_name_another_method": [], "band_gap_eV": {"HSE06": 5.78, "PBE0": 6.54, "r2SCAN": 4.99}, "binding_energies": {"at_fixed_charge": [{"reaction": "Mg_Si(0) + v_N(+1) → Mg_Si–v_N(+1)", "binding_eV": {"HSE06": 3.78, "PBE0": 3.8, "r2SCAN": 3.16, "r2SCAN_in_the_large_cell": 3.21}}, {"reaction": "Mg_Si(-2) + v_N(+1) → Mg_Si–v_N(-1)", "binding_eV": {"HSE06": 3.11, "PBE0": 3.12, "r2SCAN": 3.03, "r2SCAN_in_the_large_cell": 3.06}}, {"reaction": "Mg_Si(-2) + v_N(0) → Mg_Si–v_N(-2)", "binding_eV": {"HSE06": 1.61, "PBE0": 1.61, "r2SCAN": 1.55, "r2SCAN_in_the_large_cell": 1.56}}, {"reaction": "Mg_Si(-2) + v_N(-1) → Mg_Si–v_N(-3)", "binding_eV": {"HSE06": -0.28, "PBE0": -0.28, "r2SCAN": -0.34, "r2SCAN_in_the_large_cell": -0.37}}], "by_fermi_level_in_HSE06": [{"fermi_level": "the valence band's top", "reaction": "Mg_Si(0) + v_N(+3) + 2 e⁻ → Mg_Si–v_N(+1)", "binding_eV": {"HSE06": 2.67}}, {"fermi_level": "mid-gap", "reaction": "Mg_Si(-2) + v_N(0) → Mg_Si–v_N(-1) + e⁻", "binding_eV": {"HSE06": 3.07}}, {"fermi_level": "the conduction band's bottom", "reaction": "Mg_Si(-2) + v_N(-3) → Mg_Si–v_N(-3) + 2 e⁻", "binding_eV": {"HSE06": -1.37}}], "between_neutral_defects_in_HSE06": {"binding_eV": {"HSE06": 4.97}, "with_their_carriers_in_the_crystal": []}}, "stable_charges_in_HSE06": [1, -1, -2, -3], "charge_transition_levels": [{"transition": "(+1/-1)", "above_valence_band_eV": {"HSE06": 1.31, "PBE0": 1.69, "r2SCAN": 0.65, "r2SCAN_in_the_large_cell": 0.66}, "below_conduction_band_in_HSE06_eV": 4.47}, {"transition": "(-1/-2)", "above_valence_band_eV": {"HSE06": 4.35, "PBE0": 4.74, "r2SCAN": 3.69, "r2SCAN_in_the_large_cell": 3.71}, "below_conduction_band_in_HSE06_eV": 1.43}, {"transition": "(-2/-3)", "above_valence_band_eV": {"HSE06": 4.89, "PBE0": 5.28, "r2SCAN": 4.36, "r2SCAN_in_the_large_cell": 4.4}, "below_conduction_band_in_HSE06_eV": 0.88}], "levels_of_metastable_charges_between": [{"transition": "(+1/0)", "above_valence_band_eV": {"HSE06": 1.66, "r2SCAN": 0.89}, "below_conduction_band_in_HSE06_eV": 4.12}, {"transition": "(0/-1)", "above_valence_band_eV": {"HSE06": 0.96, "r2SCAN": 0.42}, "below_conduction_band_in_HSE06_eV": 4.82}], "parts_alone": {"Mg_Si": {"stable_charges_in_HSE06": [0, -1, -2], "charge_transition_levels": [{"transition": "(0/-1)", "above_valence_band_eV": {"HSE06": 0.54, "PBE0": 0.91, "r2SCAN": 0.28, "r2SCAN_in_the_large_cell": 0.25}, "below_conduction_band_in_HSE06_eV": 5.24}, {"transition": "(-1/-2)", "above_valence_band_eV": {"HSE06": 1.41, "PBE0": 1.79, "r2SCAN": 0.91, "r2SCAN_in_the_large_cell": 0.92}, "below_conduction_band_in_HSE06_eV": 4.37}]}, "v_N": {"stable_charges_in_HSE06": [3, 1, 0, -1, -2, -3], "charge_transition_levels": [{"transition": "(+3/+1)", "above_valence_band_eV": {"HSE06": 0.55, "PBE0": 0.94, "r2SCAN": -0.11, "r2SCAN_in_the_large_cell": -0.09}, "below_conduction_band_in_HSE06_eV": 5.22}, {"transition": "(+1/0)", "above_valence_band_eV": {"HSE06": 2.85, "PBE0": 3.23, "r2SCAN": 2.21, "r2SCAN_in_the_large_cell": 2.21}, "below_conduction_band_in_HSE06_eV": 2.93}, {"transition": "(0/-1)", "above_valence_band_eV": {"HSE06": 3.01, "PBE0": 3.39, "r2SCAN": 2.47, "r2SCAN_in_the_large_cell": 2.47}, "below_conduction_band_in_HSE06_eV": 2.77}, {"transition": "(-1/-2)", "above_valence_band_eV": {"HSE06": 5.05, "PBE0": 5.44, "r2SCAN": 4.34, "r2SCAN_in_the_large_cell": 4.34}, "below_conduction_band_in_HSE06_eV": 0.73}, {"transition": "(-2/-3)", "above_valence_band_eV": {"HSE06": 5.42, "PBE0": 5.81, "r2SCAN": 4.84, "r2SCAN_in_the_large_cell": 4.86}, "below_conduction_band_in_HSE06_eV": 0.36}], "levels_of_metastable_charges_between": [{"transition": "(+3/+2)", "above_valence_band_eV": {"HSE06": 1.06, "PBE0": 1.45, "r2SCAN": 0.28, "r2SCAN_in_the_large_cell": 0.32}, "below_conduction_band_in_HSE06_eV": 4.71}, {"transition": "(+2/+1)", "above_valence_band_eV": {"HSE06": 0.05, "PBE0": 0.43, "r2SCAN": -0.51, "r2SCAN_in_the_large_cell": -0.51}, "below_conduction_band_in_HSE06_eV": 5.73}]}}, "states": [{"method": "HSE06", "charge": 2, "stable_for_fermi_levels_eV": null, "net_spin_μB": 1, "structure": "One Mg lies on a 4-fold site of Si, with 3 N at 1.92 to 2.05 Å. A 3-fold site of N is empty, 1.51 Å from the Mg. Its largest moments, in μB, are 0.72 on N.", "energy_eV": {"HSE06": -898.928}, "of_which_Kumagai_Oba_correction_eV": 0.686}, {"method": "HSE06", "charge": 1, "stable_for_fermi_levels_eV": [0.0, 1.31], "net_spin_μB": 0, "structure": "One Mg lies on a 4-fold site of Si, with 3 N at 1.90 to 1.91 Å. A 3-fold site of N is empty, 1.82 Å from the Mg.", "energy_eV": {"HSE06": -899.275}, "of_which_Kumagai_Oba_correction_eV": 0.15, "nearest_atoms": ["Mg -0.70 0.58 0.00", "N -0.60 1.54 -1.64", "N -0.60 1.54 1.64", "N -2.12 -0.71 0.00", "Si 0.42 -3.03 0.00", "Si 2.97 0.42 0.00"]}, {"method": "HSE06", "charge": 0, "stable_for_fermi_levels_eV": null, "net_spin_μB": 1, "structure": "One Mg lies on a 4-fold site of Si, with 3 N at 1.93 to 1.94 Å. A 3-fold site of N is empty, 1.65 Å from the Mg. Its largest moments, in μB, are 0.26 on Si, 0.24 on Si and 0.12 on Mg.", "energy_eV": {"HSE06": -897.617}, "of_which_Kumagai_Oba_correction_eV": 0}, {"method": "HSE06", "charge": -1, "stable_for_fermi_levels_eV": [1.31, 4.35], "net_spin_μB": 0, "structure": "One Mg lies on a 4-fold site of Si, with 3 N at 1.94 to 1.95 Å. A 3-fold site of N is empty, 1.63 Å from the Mg.", "energy_eV": {"HSE06": -896.659}, "of_which_Kumagai_Oba_correction_eV": 0.259, "nearest_atoms": ["Mg -0.62 0.53 0.00", "Si 2.17 0.02 0.00", "Si 0.47 -2.19 0.00", "N -0.72 1.56 1.64", "N -0.71 1.56 -1.64", "N -2.20 -0.61 0.00"]}, {"method": "HSE06", "charge": -2, "stable_for_fermi_levels_eV": [4.35, 4.89], "net_spin_μB": 1, "structure": "One Mg lies 0.33 Å from a 4-fold site of Si, with 3 N at 1.99 to 2.00 Å. A 3-fold site of N is empty, 1.41 Å from the Mg. Its largest moments, in μB, are 0.29 on Si and 0.28 on Si.", "energy_eV": {"HSE06": -892.309}, "of_which_Kumagai_Oba_correction_eV": 0.937, "nearest_atoms": ["Mg -0.54 0.45 0.00", "Si 0.31 -2.12 0.00", "Si 2.09 0.23 0.00", "N -0.78 1.62 -1.60", "N -0.78 1.62 1.60", "N -2.29 -0.53 0.00"]}, {"method": "HSE06", "charge": -3, "stable_for_fermi_levels_eV": [4.89, 5.78], "net_spin_μB": 0, "structure": "One Mg lies 0.37 Å from a 4-fold site of Si, with 3 N at 2.03 to 2.04 Å and 2 Si at 2.60 Å. A 3-fold site of N is empty, 1.37 Å from the Mg.", "energy_eV": {"HSE06": -887.415}, "of_which_Kumagai_Oba_correction_eV": 2.022, "nearest_atoms": ["Mg 0.54 0.43 0.00", "Si -1.17 -0.84 -1.49", "Si -1.17 -0.84 1.49", "N 2.31 -0.56 -0.01", "N 0.84 1.63 1.62", "N 0.84 1.62 -1.62"], "next_state_found": {"method": "HSE06", "higher_by_eV": {"HSE06": 0.14}, "net_spin_μB": 0, "structure": "One Si lies between the sites, with 3 N at 1.83 to 1.88 Å. One Mg lies 0.49 Å from a 4-fold site of Si, with 3 N at 2.01 to 2.14 Å and 1 Si at 2.58 Å. A 4-fold site of Si is empty, 1.50 Å from the Si and 2.51 Å from the Mg. A 3-fold site of N is empty, 3.22 Å from the Si and 1.31 Å from the Mg. The two empty sites are 1.73 Å apart. Those two atoms are 3.79 Å apart."}}, {"method": "HSE06", "charge": -4, "stable_for_fermi_levels_eV": null, "net_spin_μB": 1, "structure": "One Mg lies 0.37 Å from a 4-fold site of Si, with 3 N at 2.03 to 2.05 Å and 2 Si at 2.53 Å. A 3-fold site of N is empty, 1.37 Å from the Mg. Its largest moments, in μB, are 0.15 on Si, 0.15 on Si and 0.12 on Mg.", "energy_eV": {"HSE06": -880.429}, "of_which_Kumagai_Oba_correction_eV": 3.481}], "search": {"charges_tried": [-5, -4, -3, -2, -1, 0, 1, 2, 3], "r2SCAN_relaxations_in_the_small_cell": 450, "r2SCAN_relaxations_in_the_main_cell": 53, "HSE06_relaxations": 20}, "host_crystal": {"lattice": "relaxed in r²SCAN", "primitive_cell_Å": ["0.0000 0.0000 -2.9056", "3.8027 -6.5865 0.0000", "-7.6055 0.0000 0.0000"], "atoms_Å": ["Si -4.0126 -3.9121 -2.1792", "Si 0.2099 -2.6744 -0.7264", "Si 1.3817 -5.4311 -0.7264", "Si -5.1844 -1.1554 -2.1792", "Si -2.2112 -1.5190 -2.1792", "Si -1.5916 -5.0676 -0.7264", "N -3.8027 -2.1955 -2.1792", "N 0.0000 -4.3910 -0.7264", "N -2.4278 -4.6168 -2.1792", "N -1.3750 -1.9697 -0.7264", "N -4.8211 -4.4109 -0.7264", "N 1.0184 -2.1756 -2.1792", "N 1.4094 -6.3806 -2.1792", "N -5.2121 -0.2059 -0.7264"], "static_permittivity_in_r2SCAN_xx_yy_zz": [7.7, 7.7, 7.7], "supercells": {"small": {"atoms": 84, "nearest_image_Å": 9.6}, "main": {"atoms": 168, "nearest_image_Å": 13.2, "matrix": [[0, 2, 1], [0, 1, -1], [-4, -1, 0]], "k_point": [0.105, -0.188, -0.292]}, "large": {"atoms": 336, "nearest_image_Å": 16.3}}}, "run_times": ["search of many r²SCAN relaxations, four at a time, in the small cell, 14 runs (83 to 84 atoms): 528 to 1,069 s each on 16 vCPUs (AMD EPYC).", "r²SCAN relaxation, in the main cell, 56 runs: 34 to 208 s each on 8 vCPUs (AMD EPYC).", "HSE06 band edges, in the primitive cell (14 atoms): 13 s on 32 vCPUs (AMD EPYC).", "r²SCAN band edges, in the primitive cell, 2 runs (14 atoms): 4 to 16 s each on 32 vCPUs (AMD EPYC).", "HSE06 relaxation, in the main cell, 21 runs: 5 to 15 s each on one H100.", "r²SCAN relaxation, in the large cell: 35 s on 32 vCPUs (AMD EPYC).", "r²SCAN relaxation, in the large cell, 4 runs: 5 to 7 s each on one H100.", "PBE0 relaxation, in the main cell, 5 runs: 5 to 7 s each on one H100.", "PBE0 band edges, in the primitive cell (14 atoms): 11 s on 32 vCPUs (AMD EPYC)."]}